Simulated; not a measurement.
{"formula": "K2Ag2HfS4", "space_group": "C222", "property": "effective masses", "method": {"name": "r²SCAN+rVV10 without spin–orbit coupling or phonons, as the bare bands' conductivity masses, averaged over each edge's carriers at 300 K", "program": "The DFT code and BoltzTraP2 26.3.1", "known_error": "In our tests against HSE06 with spin–orbit coupling, r²SCAN's mean masses were 8% off for the electrons of 12 semiconductors and 13% off for the holes of nine, which were mostly too light."}, "notes": ["A carrier's mass is the harmonic mean over directions.", "The distance to the next band is the least at one k-point, among the states within 0.1 eV of the edge.", "Coordinates of k are in the reciprocal axes of the conventional cell.", "The remaining notes are on the crystal's structure and ground state.", "r²SCAN+rVV10 puts Cu's and Ag's filled d levels too high, so such a compound's gap is typically 0.6 to 1.1 eV too narrow, and can close."], "values": {"electron_mass_mₑ": 0.42, "electron_masses_by_direction_mₑ": {"along b": 0.39, "along a": 0.4, "along c": 0.47}, "electron_density_of_states_mass_mₑ": 0.41, "effective_density_of_conduction_states_at_300_K_per_cm3": 6.5e+18, "conduction_bottom_at": "Γ", "distance_to_the_next_conduction_band_eV": 0.83, "hole_mass_mₑ": 0.91, "hole_masses_by_direction_mₑ": {"along a": 0.58, "along c": 0.64, "along b": 39}, "hole_density_of_states_mass_mₑ": 2.5, "effective_density_of_valence_states_at_300_K_per_cm3": 9.8e+19, "valence_top_at": "zone-boundary point k = (0.5, 0.5, 0.5)", "distance_to_the_next_valence_band_eV": 0.24}, "structure": {"cell": {"a": 5.972, "b": 13.038, "c": 5.945}, "sites": [["K", "4k", 0.25, 0.25, 0.2642], ["Ag", "2a", 0, 0, 0], ["Ag", "2c", 0.5, 0, 0.5], ["Hf", "2b", 0, 0.5, 0], ["S", "8l", 0.2272, 0.3887, 0.7727]], "relaxed_in": "r²SCAN+rVV10", "starting_structure": "a calculated one, made by putting other elements into a structure from the Materials Project or the Crystallography Open Database and relaxing it with the learned potential PET-OMat"}, "ground_state": {"method": "r²SCAN+rVV10", "program": "dft", "energy_above_hull_meV_per_atom": 44, "magnetic_order": "none"}, "run_times": {"this_property": ["r²SCAN+rVV10 single point with band energies, 3 runs (9 atoms, 36 k-points): from 15 s (bands at 1 k-point) to 31 s (bands at 58 k-points) on 4 vCPUs (Intel Xeon), summing to 71 s.", "r²SCAN+rVV10 single point with band energies, 4 runs (9 atoms, 36 k-points): from 13 s (bands at 253 k-points) to 32 s (bands at 320 k-points) on 16 vCPUs (Intel Xeon), summing to 92 s.", "BoltzTraP2, band interpolation and Boltzmann transport (9 atoms, 4 bands, 533 irreducible k-points): 14 s on 4 vCPUs (AMD EPYC).", "Together these used 30 vCPU-minutes."]}}